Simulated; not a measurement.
{"formula": "Cd4TeSe3", "space_group": "R3m", "property": "point defect", "of": {"defect": "F on Se's site", "site": ["Se", "3a", 0, 0, 0.0612]}, "method": {"name": "HSE06 supercell at one k-point, with the atoms held where r²SCAN+rVV10 left them after a search in PBEsol, and corrected for its size", "program": "VASP 6.6.1, with our DFT code for the band gap and the permittivities, and pydefect 0.10.1 for the correction", "known_error": "Twenty donors' levels were 0.13 eV from measured ones on average, but the eight deeper than 0.1 eV were 0.3 off and the worst 1.2."}, "notes": ["Only the nearest neighbours are listed, so longer bonds may be left out.", "A shallow level's depth isn't the hybrid's own, since the model takes its mass and permittivity from the study in r²SCAN.", "The remaining notes are on the crystal's structure and ground state.", "The ground state's two gaps alone don't show whether spin–orbit coupling has inverted the bands.", "With spin–orbit coupling a gap in r²SCAN+rVV10 is usually too narrow, unless the bands are inverted, so it needn't be nearer the real one than the gap without."], "caution": "Some of these results are doubtful; see the notes after them.", "structure": {"cell": {"a": 4.388, "c": 42.991}, "sites": [["Cd", "3a", 0, 0, 0], ["Cd", "3a", 0, 0, 0.2419], ["Cd", "3a", 0, 0, 0.4943], ["Cd", "3a", 0, 0, 0.747], ["Te", "3a", 0, 0, 0.3074], ["Se", "3a", 0, 0, 0.0612], ["Se", "3a", 0, 0, 0.5559], ["Se", "3a", 0, 0, 0.8085]], "relaxed_in": "r²SCAN+rVV10", "starting_structure": "a calculated one from the Alexandria database"}, "values": {"host_band_gap_eV": 0.92, "stable_charges": [1, 0], "transition_levels": [{"charges": "+1/0", "above_valence_band_eV": 0.9, "below_conduction_band_eV": 0.01, "kind": "shallow donor"}]}, "ground_state": {"method": "r²SCAN+rVV10", "program": "our DFT code", "energy_above_hull_meV_per_atom": 14, "magnetic_order": "none"}, "notes_on_the_results": {"notes": ["Charges from +1 to −1 were calculated, in a supercell of 56 atoms whose images lie 11.6 Å apart. There, at one mean-value k-point, away from Γ, VASP relaxed twelve defect structures with PBEsol, and then, with r²SCAN+rVV10, the best at each charge that the defect held. A relaxation stops, often at its first step in the second functional, once it is predicted to gain under 4 meV more in the first or 8 meV in the second, and that gain is counted. One that runs out of steps may have up to 50 meV left. The size correction (after Kumagai and Oba) uses a static permittivity of 9.8 to 10.0 by axis, from our DFT code's perturbation theory with r²SCAN. That functional gives this crystal a direct gap of only 0.53 eV, so the permittivity is a rough one, from a coarse k-mesh that avoids the points of high symmetry. Of three sites it is on the one that is lowest at a charge of +1, by 0.14 and 0.15 eV in PBEsol. Its other charges were started only there, and on another site its levels may differ.", "VASP then ran HSE06 on three of the defect's structures and on the perfect cell, with the atoms held. Those are the states that were stable in r²SCAN or might become so, and the hybrid hasn't tested any other charge. The valence-band top is the perfect cell's highest level, moved by r²SCAN's step from its k-point to the true top, and the gap of 0.9 eV is HSE06's by our DFT code. These values leave out spin–orbit coupling, which narrows the ground state's gap by 0.26 eV.", "As the Fermi level rises through the gap, the defect's charge goes from +1 to 0. (+1/0) is shallow: no deeper state of its electron was found, and a hydrogen-like model with a calculated band mass of 0.11 free-electron masses binds it by roughly 0.015 eV. No negative state was found to be stable in the gap (though the crossing (+1/−1) lies only 0.20 eV inside the conduction band).", "Counting from the valence-band top, the study from r²SCAN+rVV10's energies, in the same gap, has (+1/−1) at 0.88 eV.", "At a charge of +1, it has 3 Cd at 2.31 to 2.42 Å, where Se had 4 Cd at 2.63 to 2.66 Å (of which 1 Cd is now 3.96 Å away), and lies 0.6 Å off the site.", "The remaining notes are on the crystal's structure and ground state.", "Another structure of this formula, one from the Materials Project in space group Pmm2, lies 6 meV per atom below the crystal.", "In r²SCAN+rVV10, a gap as narrow as this crystal's is often half the real one, or less."]}, "run_times": {"this_property": ["Our DFT code, r²SCAN single point, 2 runs (8 atoms): 10 s (49 k-points) and 12 s (196 k-points) on 4 vCPUs (AMD EPYC).", "Our DFT code, r²SCAN single point with band energies, 3 runs (8 atoms): from 11 s (100 k-points, bands at 4 k-points) to 22 s (98 k-points, bands at 59 k-points) on 4 vCPUs (AMD EPYC), summing to 45 s.", "Our DFT code, HSE06 single point (8 atoms, 100 k-points): 40 min on 16 vCPUs (AMD EPYC).", "Our DFT code, r²SCAN DFPT permittivity and Born charges with their ground state (8 atoms, 49 k-points): 7.3 min on 4 vCPUs (AMD EPYC).", "Our DFT code, r²SCAN DFPT Γ-point phonons with their ground state (8 atoms, 49 k-points): 9.7 min on 16 vCPUs (AMD EPYC).", "pydefect, finite-size charge corrections, 13 runs: 2 to 3 s each on 4 vCPUs, summing to 35 s.", "Its runs, timed or not, include those on the perfect crystal, and the semilocal search for the defect's structures."]}}